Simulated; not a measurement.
{"fragment": "SiCl2F", "formula": "SiCl2F", "face": "tetragonal MoSi₂(112)", "about": "Part of a network of reactions for the thermal atomic layer deposition of MoSi2 on itself. The slab was cut from the crystal at rev-vdW-DF2's lattice (a = 3.215, c = 7.867 Å), and is 8.3 Å thick, with its lowest 57% of atoms held and Si outermost. In rev-vdW-DF2 it had the lowest surface energy of 19 endings of 9 low-index faces that aren't polar, each in its smallest cell, at chemical potentials midway between those of the film's equilibria with its two neighbouring solids. In rev-vdW-DF2's tests of this slab with Cl, CO and an adatom, a finer k-mesh than the energies' moved an energy of adsorption by up to 0.02 eV (1.8%), a wider cell (where the site was the same) by 0.03 eV (2.3%), and more held layers by 0.09 eV (7.4%), where the percentages are of those energies' mean size. Its outer atoms shift off their symmetric places, in patterns that lie within 0.02 eV a cell of one another. The film is taken to be this form of the crystal, though it may grow in another, or be amorphous.", "method": "Plane-wave PAW DFT. rev-vdW-DF2 made the structures and vibrations, from starts that learned potentials proposed, and r²SCAN+rVV10, optB88-vdW and RPBE are single points on those structures. optB88-vdW is close kin to rev-vdW-DF2, so their agreement shows little, and RPBE has no dispersion, so it binds large fragments too weakly. A star marks what is adsorbed. Each fragment is alone in its cell on a clean face, where a film that grows is crowded and rough. Energies are electronic, with no zero-point energy unless they say so. The slab is Mo24Si60, with its lowest 48 atoms held, in a cell of 1.24 nm² by 25 Å, with a dipole correction. Its k-mesh is 2×2 shifted for structures and 3×3 for energies, which are extrapolated from a Gaussian smearing of 0.2 eV. Each energy had a search for lower electronic states. rev-vdW-DF2's also tested for a magnet, and the other methods have spin only where it found one. Free molecules and solids were relaxed in rev-vdW-DF2 too, in cells and meshes of their own, and each method has one cutoff for them and the slab. Atoms count as bonded within 1.22 times the sum of their covalent radii plus 0.1 Å, and hollows of different stacking aren't told apart. Wavenumbers are with the slab held still, so by the reduced mass the stretch of a bond to one of its atoms is too low, by up to about half where that atom is much the lighter.", "search": "The learned potential PET-MAD relaxed 112 starts, which were made by docking it at random sites. It then tried 64 changes to the lowest. Another learned potential relaxed 144 more starts. DFT relaxed 5 of the proposed structures.", "known_errors": ["Against 9 binding energies of H, O and small molecules on Ru, Rh and Ir, derived from measurements, the mean absolute error was 0.33 eV (29% of the mean size) in rev-vdW-DF2, 0.49 (43%) in r²SCAN+rVV10, 0.33 (29%) in optB88-vdW and 0.29 (25%) in RPBE. In rev-vdW-DF2, all of them were too strong. RPBE's error is mostly that of NH₃ and two alkanes, which it binds too weakly or not at all. In rev-vdW-DF2, 7 differences between them of over 0.2 eV (0.61 on average) were 25% off, and 100% had the right sign. So rev-vdW-DF2 missed our pass mark (0.2 eV and 25%, with differences under 50% off and 85% right in sign). Trends between faces are barely tested. No measured case had a halogen, a precursor or a large ligand, or was on Mo or a compound.", "A random 75 early fragments were searched again, about three times as hard and from another seed. In rev-vdW-DF2 that found a state over 0.1 eV lower (3% of a mean formation energy) in 6 of them, by at most 0.8 eV. The larger ones among them had had about 50 to 65 starts on PET-MAD, where later ones have 112."], "first_starts_that_became_something_else_on_PET-MAD": {"SiClF* + Cl*": 14, "SiCl2* + F*": 4, "SiCl* + Cl* + F*": 2}, "formation_energy_eV": {"reaction": "HF(g) + SiH4(g) + 2 HCl(g) → SiCl2F* + 3.5 H2(g)", "rev-vdW-DF2": -3.86, "r²SCAN+rVV10": -4.08, "optB88-vdW": -4.03, "RPBE": -3.04, "range": "1.04 eV, 28% of their mean size (0.22 eV without RPBE)", "signs": "agree"}, "in_rev-vdW-DF2": {"bonded": "Si to 1 Si", "bonds_to_the_slab_Å": {"Si2–Si(s)": [2.34]}, "own_bonds_Å": {"F1–Si2": 1.6, "Si2–Cl3": 2.07, "Si2–Cl4": 2.07}, "bader_charge_e": -0.31, "bader_charges_e": {"F1": -0.85, "Si2": 2.02, "Cl3": -0.74, "Cl4": -0.74}, "work_function_eV": {"clean": 4.58, "with_it": 5.07}, "largest_move_of_a_slab_atom_Å": 0.1, "wavenumbers_cm-1": "19 21 22 96 101 147 183 234 322 503 543 847", "poses_and_their_eV_above_it_on_the_structures_mesh": [["Si to 1 Si", 0.0], ["Si to 1 Si", 0.02], ["Si to 1 Mo and 2 Si; Cl to 1 Si", 0.18]], "structure_Å": "F1 0.00 0.00 3.21; Si2 0.86 1.10 2.42; Cl3 0.16 2.94 3.03; Cl4 2.81 0.89 3.08; Si(s) 0.80 0.93 0.09"}, "run_times": ["a search for a fragment's poses with the learned potential PET-MAD (88 atoms): 504 s on 16 vCPUs (AMD EPYC).", "relaxations with a learned potential, and not DFT (88 atoms): 12 s on one shared H100.", "rev-vdW-DF2 relaxation of a slab, 6 runs (84 to 88 atoms): 23 to 199 s each on 16 vCPUs (AMD EPYC).", "rev-vdW-DF2 single point on a slab, with a search for lower electronic states, 3 runs (84 to 88 atoms): 16 to 249 s each on 16 vCPUs (AMD EPYC).", "r²SCAN+rVV10 single point on a slab, with a search for lower electronic states, 2 runs (84 to 88 atoms): 92 to 130 s each on 16 vCPUs (AMD EPYC).", "optB88-vdW single point on a slab, with a search for lower electronic states, 2 runs (84 to 88 atoms): 29 to 51 s each on 16 vCPUs (AMD EPYC).", "RPBE single point on a slab, with a search for lower electronic states, 2 runs (84 to 88 atoms): 34 to 41 s each on 16 vCPUs (AMD EPYC).", "rev-vdW-DF2 force constants of an adsorbate by finite differences in the DFT code (88 atoms): 275 s on 16 vCPUs (AMD EPYC)."]}